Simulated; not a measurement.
{"formula": "TlSbF6", "space_group": "R-3m", "property": "Seebeck coefficient against doping and temperature", "of": {"carriers": "holes"}, "method": {"name": "Boltzmann equation at a constant relaxation time, on r²SCAN's bands with spin–orbit coupling", "program": "The DFT code and BoltzTraP2 26.3.1", "known_error": "In our only tests with gaps over 1 eV in r²SCAN, on three oxides and TiCoSb, whose gaps reach 2.2 eV, it fell short of all 14 measured coefficients, typically by a third."}, "notes": ["BoltzTraP2 interpolated the bands from 173 k-points that symmetry leaves distinct, and misses further points near the edges by about 1 meV.", "Each mass is that of one parabolic band with as many holes and the same conductivity or Seebeck coefficient.", "The values without an axis are for grains of all orientations side by side.", "While one sign of carrier conducts, the coefficient depends on how the relaxation time changes with energy, and not on its length. The second set of values has scattering in proportion to the density of states, which in doped crystals missed measurements by more, nearly always falling short, and sometimes had the wrong sign.", "Doping only moves the Fermi level in the static crystal's bands, which is crude at 10²¹ per cm³. Phonon drag and polarons are left out, and whether the crystal can be so doped or so heated isn't calculated.", "The remaining notes are on the crystal's structure and ground state.", "A real form can lie above another if it is made at high pressure or temperature. DFT can also misrank two forms, as r²SCAN puts rutile above anatase, and hcp Co above bcc.", "Without spin–orbit coupling, the gap in r²SCAN of a halide of Tl or Pb is typically about 10% too narrow."], "caution": "Some of these results are doubtful; see the notes after them.", "structure": {"cell": {"a": 7.754, "c": 7.717}, "sites": [["Tl", "3a", 0, 0, 0], ["Sb", "3b", 0, 0, 0.5], ["F", "18h", 0.114, 0.886, 0.6451]], "relaxed_in": "r²SCAN", "starting_structure": "a calculated one from the Materials Project"}, "values": {"net_doping_per_cm3": [1e+18, 1e+19, 1e+20, 1e+21], "seebeck_coefficient_microvolt_per_K": {"300 K": [763, 565, 366, 167], "600 K": [808, 610, 411, 211], "900 K": [829, 631, 432, 232]}, "seebeck_coefficient_with_scattering_by_density_of_states_microvolt_per_K": {"300 K": [760, 561, 364, 169], "600 K": [822, 624, 426, 228], "900 K": [866, 668, 469, 273]}, "seebeck_coefficient_by_axis_microvolt_per_K": {"a": {"300 K": [766, 567, 369, 169], "600 K": [810, 612, 413, 212], "900 K": [830, 632, 433, 232]}, "c": {"300 K": [753, 555, 356, 158], "600 K": [802, 603, 405, 205], "900 K": [827, 628, 430, 230]}}, "conductivity_over_relaxation_time_1e18_per_ohm_m_s": {"300 K": [0.0089, 0.089, 0.89, 8.6], "600 K": [0.0078, 0.078, 0.78, 7.5], "900 K": [0.0069, 0.069, 0.69, 6.7]}, "conductivity_over_relaxation_time_by_axis_1e18_per_ohm_m_s": {"a": {"300 K": [0.011, 0.11, 1.1, 10], "600 K": [0.0094, 0.094, 0.94, 9.1], "900 K": [0.0084, 0.084, 0.84, 8.1]}, "c": {"300 K": [0.0056, 0.056, 0.56, 5.2], "600 K": [0.0046, 0.046, 0.45, 4.3], "900 K": [0.004, 0.04, 0.4, 3.8]}}, "fermi_level_below_the_valence_band_top_eV": {"300 K": [-0.18, -0.12, -0.06, 0.01], "600 K": [-0.39, -0.27, -0.15, -0.02], "900 K": [-0.62, -0.44, -0.26, -0.07]}, "conductivity_mass_in_electron_masses": {"300 K": [3.2, 3.2, 3.2, 3.3], "600 K": [3.6, 3.6, 3.6, 3.8], "900 K": [4.1, 4.1, 4.1, 4.2]}, "seebeck_mass_in_electron_masses": {"300 K": [8.1, 8.1, 8.0, 7.2], "600 K": [5.7, 5.7, 5.7, 5.3], "900 K": [4.5, 4.5, 4.5, 4.2]}, "highest_power_factor_over_relaxation_time_1e10_W_per_m_K2_s": {"300 K": 24, "600 K": 33, "900 K": 36}, "doping_at_that_power_factor_per_cm3": {"300 K": 9e+20, "600 K": 1e+21, "900 K": 1e+21}, "seebeck_coefficient_at_that_power_factor_microvolt_per_K": {"300 K": 180, "600 K": 211, "900 K": 232}, "gap_of_these_bands_eV": 4.86}, "ground_state": {"method": "r²SCAN", "program": "dft", "energy_above_hull_meV_per_atom": 6, "magnetic_order": "none"}, "notes_on_the_results": {"notes": ["The bands have a gap of 4.86 eV, against a gap of 4.92 eV without spin–orbit coupling.", "Within 0.3 eV of their top, the valence bands have maxima at a point near k = (0.01, 0.6, 0.63) (one valley). Here k is in the reciprocal axes of the conventional cell. Valleys with a barrier of under 15 meV between them count as one.", "The highest power factor is sought among the dopings of 10¹⁷ to 10²¹ per cm³ that give the coefficient the carriers' own sign, and leave the Fermi level within 0.5 eV of the gap. At 600 and 900 K it is still rising at one of those limits.", "The remaining notes are on the crystal's structure and ground state.", "The crystal lies 6 meV per atom above another structure of this formula, one built by analogy with a form of TlAsF₆, in space group R-3."]}, "run_times": {"this_property": ["r²SCAN+SOC single point with band energies, 2 runs (8 atoms, 80 k-points): 10 s (bands at 44 k-points) and 10 s (bands at 169 k-points) on 16 vCPUs (AMD EPYC).", "BoltzTraP2, band interpolation and Boltzmann transport (8 atoms, 2 bands, 173 irreducible k-points): 4 s on 4 vCPUs (AMD EPYC).", "BoltzTraP2, band interpolation and search for valleys (8 atoms, 2 bands, 173 irreducible k-points): 3 s on 4 vCPUs (AMD EPYC).", "Together these used 5.8 vCPU-minutes."]}}